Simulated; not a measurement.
{"formula": "La2O3", "space_group": "Ia-3", "property": "relaxed structure and ground state", "method": {"name": "PBEsol", "program": "dft", "in_general": "The crystal is relaxed with density functional theory in a plane-wave PAW code, using PBEsol, a GGA functional, with spin. DFT starts from a learned potential's guess (PET-MAD or PET-OMat) where that lies near the starting structure, and from the starting structure too where the guess goes far. A few collinear magnetic orders are tried wherever a moment survives, and the relaxation keeps the starting symmetry unless such an order lowers it. All this is at 0 K, for perfectly ordered crystals, without zero-point energy, spin–orbit coupling, a Hubbard U or long-range dispersion forces."}, "values": {"volume_Å3_per_atom": 17.95, "density_g_per_cm3": 6.03, "formation_energy_eV_per_atom": -3.46, "band_gap_eV": 3.42, "least_direct_gap_eV": 3.59, "magnetic_order": "none"}, "structure": {"cell": {"a": 11.281}, "sites": [["La", "8a", 0, 0, 0], ["La", "24d", 0.2789, 0, 0.25], ["O", "48e", 0.1025, 0.1387, 0.6285]], "relaxed_in": "PBEsol", "starting_structure": "a calculated one from the Materials Project", "before_relaxation": {"space_group": "Ia-3", "cell": {"a": 11.36}, "sites": [["La", "8a", 0, 0, 0], ["La", "24d", 0.2785, 0, 0.25], ["O", "48e", 0.1021, 0.1395, 0.6283]]}}, "measured": ["Measured at an unlisted temperature: a = 11.420 Å (Bommer, Zeitschrift für anorganische und allgemeine Chemie 241, 273, 1939; COD 1537842). Cells that old were often given in kX units, and so may be 0.2% too short. The relaxed volume is 3.6% smaller. Only the cell is compared, since that entry's coordinates are uncertain."], "notes_on_the_results": {"notes": ["Relaxed La₂O₃: space group Ia-3, 40 atoms in the primitive cell, 17.95 Å³ per atom, 6.03 g/cm³", "Neighbours: La1 has 6 O at 2.43 Å [LaO₆ octahedron, angles 78 to 102°]. La2 has 6 O (2 at 2.39, 2 at 2.41 and 2 at 2.47 Å). O has 4 La at 2.39 to 2.47 Å. The shortest La–La distance is 3.76 Å.", "Formation energy: −3.460 eV per atom, from double hcp La (space group P6_3/mmc) and O₂ molecules.", "Magnetism: no moments survive from a start with parallel spins.", "Band gap (PBEsol): 3.42 eV, indirect, from H to Γ. The least direct gap is 3.59 eV, at Γ."]}, "run_times": {"this_calculation": ["The learned potential PET-MAD, first guess at the structure, which DFT may not use (40 atoms): 15 s on 4 vCPUs (AMD EPYC).", "PBEsol single point, 2 runs (40 atoms): 45 s (4×4×4 k-mesh) and 60 s (3×3×3 k-mesh, spin-polarised) on 4 vCPUs (Intel Xeon).", "PBEsol relaxation (40 atoms, 3×3×3 k-mesh, 6 steps): 12 s on 16 vCPUs (Intel Xeon).", "PBEsol single point with band energies, 3 runs (40 atoms, 3×3×3 k-mesh): from 13 s (bands at 19 k-points) to 20 s (bands at 14 k-points) on 16 vCPUs (AMD EPYC), summing to 53 s.", "Together these used 25 vCPU-minutes."]}}